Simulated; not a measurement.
{"formula": "Sm3Ru", "space_group": "Pnma", "property": "surface energy and work function", "of": {"face": "(0 0 1)", "termination": "Ru, with Sm at 0.64 Å beneath it as cut"}, "method": {"name": "r²SCAN on a slab", "program": "our DFT code", "known_error": "In our r²SCAN tests, work functions were 0.2 eV too low on average and up to 0.7 (37 faces of 16 crystals), and five elements' mean surface energies within 21% of measurement; compounds' are untested."}, "notes": ["The surface stress is rough: in our test on one face of a metal, it went from 0.8 to 1.9 N/m with the mesh and the thickness.", "The cut breaks 20.1 Sm–Sm (3.61 to 3.81 Å) and 11.5 Sm–Ru (2.76 to 3.35 Å) bonds per nm², for the two new faces together.", "The slab is bare and stoichiometric. A learned potential (PET-OMat) chose its cut and starting positions, from which r²SCAN relaxed it. A reconstruction may have been missed, and no other thickness was tried.", "The remaining notes are on the crystal's structure and ground state.", "Sm is calculated as trivalent, with its 4f electrons held in the core, so their moment and levels are left out. Its PAW file is pslibrary's, regenerated with an added f projector that was set by agreement with VASP."], "structure": {"cell": {"a": 7.336, "b": 9.494, "c": 6.463}, "sites": [["Sm", "4c", 0.0468, 0.25, 0.1394], ["Sm", "8d", 0.1758, 0.0675, 0.6727], ["Ru", "4c", 0.389, 0.25, 0.9603]], "relaxed_in": "r²SCAN", "starting_structure": "a calculated one from the Materials Project", "slab": {"atoms": 32, "thickness_A": 12.9, "surface_cell": {"a": 7.34, "b": 9.49, "gamma": 90.0}}}, "values": {"surface_energy_J_per_m2": 1.11, "work_function_eV": 3.09, "tensile_surface_stress_averaged_over_directions_N_per_m": -0.2, "outer_atoms_move_out_from_slab_middle_A": {"Ru": -0.59}}, "ground_state": {"method": "r²SCAN", "program": "our DFT code", "energy_above_hull_meV_per_atom": 0, "magnetic_order_without_4f_moments": "none"}, "run_times": {"this_property": ["The learned potential PET-OMat, first guess at the structure, which DFT may not use (16 atoms): 14 s on 4 vCPUs (Intel Xeon).", "The learned potential PET-OMat, screening and relaxations of candidate slabs, 3 runs (at most 112 atoms): from 78 s (1 face) to 3.4 min (14 faces) on 16 vCPUs (AMD EPYC), summing to 6.4 min.", "Our DFT code, r²SCAN relaxation in a fixed cell, 3 runs (32 atoms, cell with vacuum): from 71 s (20 k-points, 6 steps) to 2.5 min (24 k-points, 7 steps) on 16 vCPUs (Intel Xeon), summing to 5.1 min.", "Our DFT code, r²SCAN single point, 6 runs: from 68 s (32 atoms, 48 k-points, cell with vacuum) to 2.0 min (32 atoms, 54 k-points, cell with vacuum) on 16 vCPUs (Intel Xeon), summing to 8.8 min.", "Together these used 5.4 vCPU-hours.", "These runs were for 3 cuts of its faces together."]}}